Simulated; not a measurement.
{"formula": "BiF5", "space_group": "I4/m", "property": "surface energy and band edges", "of": {"face": "(1 0 0)", "termination": "F, with F at 1.22 Å beneath it as cut"}, "method": {"name": "r²SCAN+rVV10 on a slab, with HSE06 for the band edges that are marked so", "program": "dft", "known_error": "In our tests on ten faces, ionisation energies were on average 0.4 eV off in HSE06 and 0.8 in r²SCAN, and up to 1.1 and 1.7 too low (MgO), and seven faces' affinities 0.3 and 0.4 eV off on average, and up to 0.9 and 1.2; the surface energy is untested."}, "notes": ["Layers, chains or molecules can stay where the learned potential left them, with forces under the limit, so the outer atoms' moves are unsure.", "The cut isn't flat, but goes round some atoms.", "The cut breaks no bond between nearest neighbours.", "The slab is bare and stoichiometric. A learned potential (PET-OMat) chose its cut and starting positions, from which r²SCAN+rVV10 relaxed it, with its middle held. A reconstruction may have been missed.", "The remaining notes are on the crystal's structure and ground state.", "The gap of a halide in r²SCAN+rVV10 is typically 25 to 35% too narrow, by our tests."], "caution": "The crystal's structure or ground state is in some doubt; see the notes after the results.", "values": {"surface_energy_J_per_m2": 0.18, "ionisation_energy_eV": 11.03, "electron_affinity_eV": 8.29, "ionisation_energy_hse06_eV": 12.2, "electron_affinity_hse06_eV": 8.09, "gap_at_face_eV": 2.74, "tensile_surface_stress_averaged_over_directions_N_per_m": 0.0, "outer_atoms_move_out_from_slab_middle_A": {"F": -0.02}}, "structure": {"cell": {"a": 6.29, "c": 4.26}, "sites": [["Bi", "2a", 0, 0, 0], ["F", "2b", 0, 0, 0.5], ["F", "8h", 0.1019, 0.2955, 0]], "relaxed_in": "r²SCAN+rVV10", "starting_structure": "a measured one from the Crystallography Open Database", "slab": {"atoms": 42, "thickness_A": 22.0, "surface_cell": {"a": 4.26, "b": 6.29, "gamma": 90.0}}}, "ground_state": {"method": "r²SCAN+rVV10", "program": "dft", "energy_above_hull_meV_per_atom": 0, "magnetic_order": "none"}, "notes_on_the_results": {"notes": ["The values leave out spin–orbit coupling, which takes the crystal's gap from 2.74 to 2.78 eV, and can move both band edges.", "The remaining notes are on the crystal's structure and ground state.", "Its volume ends 8% smaller than in the measured structure from which it began. The calculation leaves out thermal and zero-point expansion.", "Learned potentials relaxed some other structures of this formula and put them higher, and DFT didn't calculate them, so one may still be lower."]}, "run_times": {"this_property": ["The learned potential PET-OMat, first guess at the structure, which DFT may not use (6 atoms): 8 s on 4 vCPUs (Intel Xeon).", "The learned potential PET-OMat, screening and relaxations of candidate slabs, 3 runs (at most 128 atoms): from 57 s (1 face) to 4.8 min (14 faces) on 16 vCPUs, summing to 7.9 min.", "r²SCAN+rVV10 relaxation in a fixed cell, 6 runs (cell with vacuum): from 8 s (18 atoms, 16 k-points, 4 steps) to 49 s (72 atoms, 8 k-points, 5 steps) on 16 vCPUs (AMD EPYC), summing to 2.3 min.", "r²SCAN+rVV10 single point, 7 runs: from 7 s (6 atoms, 150 k-points) to 28 s (48 atoms, 3 k-points, cell with vacuum) on 4 vCPUs (AMD EPYC), summing to 92 s.", "r²SCAN+rVV10 single point, 5 runs (cell with vacuum): from 10 s (30 atoms, 25 k-points) to 19 s (72 atoms, 10 k-points) on 16 vCPUs (AMD EPYC), summing to 74 s.", "r²SCAN+rVV10 single point with band energies, 3 runs (cell with vacuum): from 22 s (30 atoms, 25 k-points, bands at 43 k-points) to 62 s (72 atoms, 10 k-points, bands at 21 k-points) on 16 vCPUs (AMD EPYC), summing to 1.9 min.", "r²SCAN+rVV10 single point with band energies, 2 runs (6 atoms, bands at 1 k-point): 5 s (6×6×6 k-mesh) and 5 s (5×5×5 k-mesh) on 4 vCPUs (AMD EPYC).", "HSE06 single point with band energies (6 atoms, 6×6×6 k-mesh, bands at 1 k-point): 11 s on 16 vCPUs (AMD EPYC).", "HSE06 single point, 3 runs (cell with vacuum): from 32 s (18 atoms, 9 k-points) to 5.4 min (48 atoms, 3 k-points) on 16 vCPUs (AMD EPYC), summing to 7.7 min.", "Together these used 5.8 vCPU-hours.", "These runs were for 3 cuts of its faces together."]}}